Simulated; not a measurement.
{"property": "core-level binding energies and their shifts (XPS)", "molecule": "C5Me5H", "molecule_name": "pentamethylcyclopentadiene", "structure_from": "One conformer of a single free molecule, which r²SCAN+rVV10 in our DFT code relaxed from the learned potential OrbMol's. Some such vapours are largely dimers, and some of these compounds may never have been made.", "series": ["Core levels of the cyclopentadienes, as free molecules, changing the alkyl groups"], "definition": "A binding energy is the energy that takes one electron out of that atom's core shell, with the other electrons relaxed and the nuclei held, as in the main line of an X-ray photoelectron spectrum (XPS). It counts from the vacuum level. A shift is this line less the other, so that a positive one is a higher binding energy. Its initial-state part is the change in the depth of the shell's Kohn–Sham level without a hole, and its final-state part is the rest, which is negative where the hole is better screened. Satellites, multiplets and vibrations are left out.", "method": "Plane-wave PAW DFT in VASP 6.6.1, in r²SCAN, HSE06, RPBE and PBEsol, all on that one structure, with a cutoff of 450 eV, real-space projectors, Gaussian smearing of 0.05 eV and a cube 17 Å wide, with the Coulomb kernel cut off. The PAW files are C and H. Each energy is the difference of two self-consistent total energies, with and without the hole (ΔSCF). The hole is spherical and has no spin, and the rest of the core is frozen. The runs have no spin. The electron leaves the molecule. With a hole the bands' fillings are held, with few or no empty bands, so VASP's warnings of too few bands and of their order are expected. The energy is minimised until a step gains under 3 meV, or for at most 40 steps (twice, if those still gain over 30), in PBEsol from the ground state's orbitals, and then in each other functional from the last one's. That aims at the state which grows out of the ground state, though where the hole pulls an empty level down, electrons can drift into it. Charges are Bader's, from critic2, and count the hole's own. They're only a rough guide to a shift, since a hole makes its atom's basin swell, and the border between two atoms of one element moves easily.", "scale": "The calculation gives only differences, so each functional is made to match one measured line of each element, which no shift depends on: C 1s at 290.84 eV in CH4 gas (as given by Wang and Chong, 2025).", "known_errors": "Our lab check was on free molecules. r²SCAN missed 90 measured shifts between two gases or two atoms of one by 0.14 eV on average, or 7% of their mean size (HSE06 by 0.16 eV, RPBE by 0.21 eV and PBEsol by 0.17 eV), and by 0.8 at most, and had the right sign in 86 of the 86 of 0.2 eV or more. That met our own marks. On the molecules by which we chose the PAW files, r²SCAN's shifts differed on average from those of all-electron PySCF, whose whole core relaxes, by 0.05 eV for C (1%; 10 molecules; 0.03 eV in the final-state part alone). A line also depends on its structure: bonds 0.02 Å shorter moved one molecule's Hf 4f by 0.22 eV.", "lines": [{"line": "C 1s", "atom": "C1", "which_is": "C bonded to 3 H and C", "atoms_like_it_with_itself": 2, "bond_lengths_ang": {"H": [1.09, 1.09, 1.09], "C": [1.49]}, "binding_energy_eV": {"r²SCAN": 290.36, "HSE06": 290.38, "RPBE": 290.3, "PBEsol": 290.37}, "shifts": [{"from": "free CH4's C bonded to 4 H", "eV": {"r²SCAN": -0.48, "HSE06": -0.46, "RPBE": -0.54, "PBEsol": -0.47}, "initial-state_part_in_r²SCAN_eV": 0.3, "final-state_part_in_r²SCAN_eV": -0.78}], "in_r²SCAN": {"bader_charge_without_and_with_the_hole_e": [-0.01, -1.13]}}, {"line": "C 1s", "atom": "C2", "which_is": "C bonded to 3 C", "atoms_like_it_with_itself": 2, "bond_lengths_ang": {"C": [1.35, 1.48, 1.49]}, "binding_energy_eV": {"r²SCAN": 289.59, "HSE06": 289.67, "RPBE": 289.51, "PBEsol": 289.72}, "shifts": [{"from": "free CH4's C bonded to 4 H", "eV": {"r²SCAN": -1.26, "HSE06": -1.17, "RPBE": -1.33, "PBEsol": -1.12}, "initial-state_part_in_r²SCAN_eV": 0.3, "final-state_part_in_r²SCAN_eV": -1.56}], "in_r²SCAN": {"bader_charge_without_and_with_the_hole_e": [-0.08, -1.21]}}, {"line": "C 1s", "atom": "C3", "which_is": "C bonded to 3 C", "atoms_like_it_with_itself": 2, "bond_lengths_ang": {"C": [1.35, 1.49, 1.51]}, "binding_energy_eV": {"r²SCAN": 289.22, "HSE06": 289.31, "RPBE": 289.17, "PBEsol": 289.39}, "shifts": [{"from": "free CH4's C bonded to 4 H", "eV": {"r²SCAN": -1.62, "HSE06": -1.53, "RPBE": -1.67, "PBEsol": -1.45}, "initial-state_part_in_r²SCAN_eV": 0.2, "final-state_part_in_r²SCAN_eV": -1.82}], "in_r²SCAN": {"bader_charge_without_and_with_the_hole_e": [0.02, -1.2]}}, {"line": "C 1s", "atom": "C4", "which_is": "C bonded to 3 H and C", "atoms_like_it_with_itself": 2, "bond_lengths_ang": {"H": [1.09, 1.09, 1.1], "C": [1.49]}, "binding_energy_eV": {"r²SCAN": 290.34, "HSE06": 290.36, "RPBE": 290.27, "PBEsol": 290.35}, "shifts": [{"from": "free CH4's C bonded to 4 H", "eV": {"r²SCAN": -0.5, "HSE06": -0.48, "RPBE": -0.57, "PBEsol": -0.49}, "initial-state_part_in_r²SCAN_eV": 0.31, "final-state_part_in_r²SCAN_eV": -0.81}], "in_r²SCAN": {"bader_charge_without_and_with_the_hole_e": [0.07, -1.08]}}, {"line": "C 1s", "atom": "C5", "which_is": "C bonded to H and 3 C", "atoms_like_it_with_itself": 1, "bond_lengths_ang": {"H": [1.1], "C": [1.51, 1.51, 1.53]}, "binding_energy_eV": {"r²SCAN": 290.2, "HSE06": 290.26, "RPBE": 290.16, "PBEsol": 290.31}, "shifts": [{"from": "free CH4's C bonded to 4 H", "eV": {"r²SCAN": -0.64, "HSE06": -0.58, "RPBE": -0.68, "PBEsol": -0.53}, "initial-state_part_in_r²SCAN_eV": 0.56, "final-state_part_in_r²SCAN_eV": -1.2}], "in_r²SCAN": {"bader_charge_without_and_with_the_hole_e": [-0.01, -1.1]}}, {"line": "C 1s", "atom": "C6", "which_is": "C bonded to 3 H and C", "atoms_like_it_with_itself": 1, "bond_lengths_ang": {"H": [1.09, 1.09, 1.09], "C": [1.53]}, "binding_energy_eV": {"r²SCAN": 290.27, "HSE06": 290.27, "RPBE": 290.22, "PBEsol": 290.29}, "shifts": [{"from": "free CH4's C bonded to 4 H", "eV": {"r²SCAN": -0.58, "HSE06": -0.57, "RPBE": -0.62, "PBEsol": -0.55}, "initial-state_part_in_r²SCAN_eV": 0.31, "final-state_part_in_r²SCAN_eV": -0.89}], "in_r²SCAN": {"bader_charge_without_and_with_the_hole_e": [0.03, -1.08]}}], "agreement_of_the_functionals": {"shifts_whose_sign_they_agree_on": 6, "shifts_whose_sign_they_disagree_on": 0, "their_mean_span": "0.14 eV, or 16% of the shifts' mean size"}, "structure": {"about": "In Å. The atoms with lines are numbered.", "atoms": ["C1 0.00 0.00 0.00", "C2 2.50 -0.68 0.21", "C3 3.23 -1.81 0.36", "C4 4.70 -1.97 0.46", "C5 2.29 -2.99 0.39", "C6 2.59 -4.03 -0.69", "C 1.06 -1.03 0.15", "C 0.92 -2.37 0.26", "C -0.32 -3.19 0.24", "C 2.98 0.72 0.12", "H -1.00 -0.44 -0.03", "H 0.03 0.72 0.82", "H 0.13 0.58 -0.92", "H -1.21 -2.57 0.22", "H -0.35 -3.85 -0.63", "H -0.38 -3.83 1.13", "H 2.37 -3.48 1.38", "H 2.52 -3.58 -1.68", "H 1.88 -4.86 -0.64", "H 3.59 -4.45 -0.57", "H 4.98 -2.53 1.36", "H 5.21 -1.01 0.49", "H 5.10 -2.53 -0.39", "H 4.06 0.79 0.20", "H 2.68 1.19 -0.82", "H 2.55 1.34 0.92"]}, "run_times": ["the ground state of a molecule in VASP, in PBEsol and then RPBE and then r²SCAN and then HSE06 (26 atoms): 198 s on 16 vCPUs (AMD EPYC).", "a core hole of a molecule in VASP, in PBEsol and then RPBE and then r²SCAN and then HSE06, 6 runs (26 atoms): 163 to 300 s each on 16 vCPUs (AMD EPYC, Intel Xeon)."]}